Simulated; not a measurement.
{"formula": "CsI", "space_group": "Pm-3m", "property": "the elastic constants, and the bulk, shear and Young's moduli, in a hybrid", "method": {"name": "small strains in a hybrid, starting from the crystal as relaxed in PBE0", "program": "dft", "run_in": "PBE0", "as_run": ["The DFT code strained the relaxed crystal in PBE0. Its stresses are corrected for a coarse k-mesh by runs of r²SCAN."], "in_general": "The crystal is strained slightly along each independent direction, in the hybrid that relaxed it and its own magnetic order. Each cell's atoms are relaxed on a coarse k-mesh, and r²SCAN's change of stress on a fine one corrects for that, except in a magnetic or correlated insulator, or where a strain nearly closes r²SCAN's gap. The moduli are Hill's means at 0 K. The DFT code relaxes the crystal and each strained cell's atoms, and gives the stresses. Our own scripts combine them and fit the constants."}, "notes": ["The DFT code strained the relaxed crystal in PBE0. Its stresses are corrected for a coarse k-mesh by runs of r²SCAN."], "structure": {"cell": {"a": 4.642}, "sites": [["Cs", "1a", 0, 0, 0], ["I", "1b", 0.5, 0.5, 0.5]], "relaxed_in": "PBE0", "starting_structure": "a measured one from the Crystallography Open Database"}, "values": {"bulk_modulus_in_GPa": 10, "shear_modulus_in_GPa": 6, "Young's_modulus_in_GPa": 15}, "notes_on_the_results": {"notes": ["Elastic constants in GPa (atoms relaxed under strains of about 1%): C₁₁ = 21.9, C₁₂ = 4.2, C₄₄ = 4.6.", "A polycrystal, by Hill's mean: bulk modulus 10.1 GPa, shear modulus 6.0 GPa, Young's modulus 15.0 GPa, Poisson's ratio 0.25.", "Held at the hybrid's lattice and not its own, and with its atoms relaxed, r²SCAN gives a bulk modulus of 11.0 GPa and a shear modulus of 6.8 GPa."]}, "run_times": {"this_calculation": ["r²SCAN relaxation in a fixed cell for the elastic constants, 3 runs (2 atoms, 256 k-points, 1 step): 4 to 7 s each on 4 vCPUs (AMD EPYC), summing to 18 s.", "PBE0 relaxation in a fixed cell for the elastic constants, 2 runs (2 atoms, 32 k-points, 1 step): 6 s each on 16 vCPUs (AMD EPYC).", "r²SCAN single point for the elastic constants, 4 runs (2 atoms): from 1 s (32 k-points) to 5 s (256 k-points) on 4 vCPUs (AMD EPYC), summing to 9 s.", "Together these used 5.0 vCPU-minutes."]}}